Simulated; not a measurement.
{"formula": "Pd6CuAs", "space_group": "I4/mmm", "property": "Bader charges", "method": {"name": "r²SCAN, with Bader's analysis of the density", "program": "our DFT code", "known_error": "In our tests on over 100 crystals, our DFT code's and VASP's mean charges of an element differed by 0.01 e in the median, and by about 0.3 e at most, in perchlorates, where our DFT code's match a calculation with all the electrons."}, "notes": ["A Bader charge is not an oxidation state: in a salt it's usually smaller, and in an alloy it also counts how the atoms share the space.", "Our own script averages the atoms' charges, and gives any maximum of the density on a bond between two like atoms of a non-metal or metalloid to those atoms.", "Electrons between the atoms, as in an electride, count as an atom's unless the density has a maximum there."], "values": {"mean_charges_e": {"Pd": -0.09, "Cu": 0.32, "As": 0.21}, "mean_basin_volumes_Å3": {"Pd": 15.3, "Cu": 10.3, "As": 13.8}}, "structure": {"cell": {"a": 4.098, "c": 13.81}, "sites": [["Pd", "4e", 0, 0, 0.2513], ["Pd", "8g", 0, 0.5, 0.1128], ["Cu", "2a", 0, 0, 0], ["As", "2b", 0, 0, 0.5]], "relaxed_in": "r²SCAN", "starting_structure": "a calculated one from the Alexandria database"}, "ground_state": {"method": "r²SCAN", "program": "our DFT code", "energy_above_hull_meV_per_atom": 57, "magnetic_order": "none"}, "run_times": {"this_property": ["Our DFT code, r²SCAN single point with Bader charges (8 atoms, 800 k-points): 25 s on 4 vCPUs (AMD EPYC)."]}}